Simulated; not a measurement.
{"property": "capture of carriers at a defect's level", "host": "monoclinic HfO₂", "formula": "HfO2", "space_group": "P2_1/c", "defect": "Nb on a site of Hf next to Si on a site of Hf", "symbol": "Nb_Hf–Si_Hf", "level": "(0/-1)", "method": "Every value is calculated by DFT, and not measured, in our plane-wave PAW DFT code. Each is under its method's name: the screened hybrid HSE06; DD-r²SCAN, which is r²SCAN with a share of 1/ε∞ = 0.22 of unscreened exact exchange; the middle-range hybrid HISS; or plain r²SCAN, whose gap is too narrow. The cell has 144 sites, on r²SCAN's lattice, with one mean-value k-point and smooth cutoffs centred on 510 eV (HSE06 and HISS) and 540 eV (DD-r²SCAN and r²SCAN). Each charge's start came from a search of many sites, shapes and spins in r²SCAN and HSE06, on an earlier build. HSE06 relaxed those starts. To find two states that a downhill path joins, one charge's structure is then given the other charge and relaxed. Each method relaxed both states at those spins, and followed each along the line through the minima, with closed shells kept unpolarised. Lower electronic states were searched for at both minima's structures, and not at the other points. The points take a looser SCF tolerance than the default, which moved a test's energy by under 0.2 meV. Where the carrier leaves its orbital on the defect, the difference of the two curves is extended as a straight line. Levels have Kumagai and Oba's correction (Phys. Rev. B 89, 195205), and count from that method's own band edges. The ions beyond the cell are added, as a second vibration that a point charge displaces, to the relaxation energies, Huang–Rhys factors, light, barriers and cross-sections. Cross-sections follow Alkauskas, Yan and Van de Walle (Phys. Rev. B 90, 075202), on each method's anharmonic curves. All take HSE06's electron–phonon coupling with the bands within 26 meV of the edge, uncorrected for the cell's charge, and a point charge's Sommerfeld factor at HSE06's harmonic mean mass. That analysis is by our own code. There is no spin–orbit coupling, dispersion term, vibrational entropy or narrowing of the gap by vibrations.", "lab_check": {"result": "This kind missed most of the marks that were set before it was compared with measurements. Only its levels passed. The figures are HSE06's, mostly for Si, Ge and GaN, and no gate oxide or silicon nitride was checked.", "levels": "Passed in HSE06 and DD-r²SCAN, and missed in the other two. 55 of 57 were found, and missed by 0.13 eV on average (10% of the gap), and by up to 0.67. DD-r²SCAN's missed by 0.13, HISS's by 0.18 and r²SCAN's by 0.28. Differences within a host missed by 0.14 eV, which is 90% of their mean size, though those over 0.2 eV had the right sign in 93% of pairs. The only three in oxides (Ga₂O₃ and ZnO) were all about 0.4 eV too shallow (34 to 71% of their depth). HSE06's gaps of GaN and AlN are 8% too narrow, and the other hybrids' 5 to 16% too wide. Oxides' gaps may be further off.", "relaxation_energies": "Missed. 20 were too large by 0.17 eV on average (53% of the measured mean), as an offset and not a factor, and the other hybrids' were larger still. In GaN about 0.07 eV of that comes from how the measured ones are defined. Changes within a host were good to 28%, and those over 0.1 eV had the right sign in 96% of pairs. Ten phonon energies were 37% too low, largely as they leave out the ions beyond the cell.", "light": "Missed. All 16 energies were too low, by 0.45 eV on average (17%; DD-r²SCAN's missed by 12% and HISS's by 11%) and by up to 1.3 in ZnO, though changes over 0.2 eV within a host all had the right sign. Ten widths in GaN were within 11% on average, but their order was unreliable.", "cross_sections": "Missed badly. 30 of 44 got a value. The 16 that release under three times their relaxation energy were off by a median factor of 10, and by up to 10⁵. The other 14 were off by a median factor of about 6,000, and by up to 10¹⁰ or more, nearly all too low, as were all 7 at attractive centres.", "barriers": "Missed. The cross-sections' own had a value for only 11, which missed by 0.02 eV on average, or as much as their size. Of the 16 classical barriers on the curves, 8 were under 0.1 eV, and the rest were 0.12 to 2.3 eV. So a high barrier or a small cross-section here doesn't show that the real capture is slow."}, "known_error": "A random sample, of 69 levels of 25 defects, was repeated in HSE06 in a cell about twice as large, at one k-point. In gaps over 2 eV the levels moved by 0.3% of the gap on average, the relaxation energies by 1.5% of their mean and the barriers by 5% of theirs. In narrower gaps those were 1.3%, 7% and 27%, the last mostly in a few cases. Cross-sections typically moved under twofold, but at worst by over 10⁵ (in Ge). By the later, fuller set of those repeats, about one in nine distances between the minima, and one in seven Huang–Rhys factors, moved by 10% or more. Searching 26 crossings in all coordinates changed their barriers by about 20% of their mean, and lowered 5 by over 0.1 eV. In a small cell, VASP's HSE06 repeated 172 sums of the two relaxation energies to 0.3% of their mean in the wider gaps, and to 0.5% in the narrower. In one more it ended in another electronic state, and was 55% higher. A barrier that rests on an extended curve is rough. Searching 61 defects again, with three times the random moves, found a lower state at 7 of their 183 stable charges (4%).", "definitions": "Q is the mass-weighted distance along the straight line from the higher charge's minimum (x = 0) to the lower's (x = 1). A charge's relaxation energy is its energy at the other's structure above its own minimum. Its phonon energy is from the cell's curvature along Q about that minimum, and its Huang–Rhys factor counts the phonons in its relaxation. A barrier on the curves is the least classical energy at which the two states meet, with the carrier at its band's edge. Tunnelling or a crossing off the line can make a real activation energy far lower, and a repulsive centre's field adds to it. Marcus's is (released − λ)²/4λ, for the mean relaxation energy λ, where the two are within twofold. A capture is inverted if it releases more than the final charge's relaxation energy. Light's energies are vertical ones, between the level and that band's edge. They're given where they lie in the gap and both charges keep the carrier on the defect, and don't show that it glows. A width is at half height, for a Gaussian. It takes one vibration along the line for all those in the cell, and so is narrower than they would give wherever soft and stiff ones both take part. A cross-section is for direct capture by many phonons alone, into one final structure, and is the coefficient over √(3kT/m), with the density-of-states mass. It leaves out capture through excited or hydrogen-like states, other vibrations, Auger capture and light, so a real one can be far larger. The carrier is taken to be in its band, though many oxides trap holes by themselves. A host's atom between the sites, with an empty site beside it, has sometimes just swung aside by about 1 Å, with its bonds whole. A small v is a vacancy.", "notes_with_values_in_HSE06_unless_they_name_another_method": ["In this host HSE06 traps a hole with no defect, about 0.11 eV from its band's edge. So a defect binds one only by as much as its level is deeper than that.", "Some of these results are doubtful; see the notes after them."], "band_gap_eV": {"HSE06": 5.72, "DD-r²SCAN": 6.58, "HISS": 6.58, "r²SCAN": 4.59}, "level_above_valence_band_eV": {"HSE06": 4.35, "DD-r²SCAN": 4.69, "HISS": 4.85, "r²SCAN": 3.59}, "distance_between_the_minima_u½Å": {"HSE06": 1.49, "DD-r²SCAN": 1.49, "HISS": 1.46, "r²SCAN": 1.45}, "longest_move_of_an_atom_Å": {"HSE06": 0.1, "DD-r²SCAN": 0.11, "HISS": 0.11, "r²SCAN": 0.1}, "part_of_each_relaxation_energy_from_ions_beyond_the_cell_eV": 0.28, "states": [{"charge": 0, "net_spin_μB": 1, "structure_in_HSE06": "One Nb lies on a 7-fold site of Hf, with 7 O at 2.02 to 2.31 Å. One Si lies 0.56 Å from a 7-fold site of Hf, with 5 O at 1.69 to 1.89 Å. Those two atoms are 3.30 Å apart.", "relaxation_energy_eV": {"HSE06": 0.9, "DD-r²SCAN": 0.94, "HISS": 0.99, "r²SCAN": 0.82}, "phonon_energy_meV": {"HSE06": 49, "DD-r²SCAN": 51, "HISS": 54, "r²SCAN": 47}, "Huang_Rhys_factor": {"HSE06": 16.0, "DD-r²SCAN": 16.0, "HISS": 17.0, "r²SCAN": 15.0}}, {"charge": -1, "net_spin_μB": 2, "structure_in_HSE06": "One Nb lies on a 7-fold site of Hf, with 7 O at 2.10 to 2.31 Å. One Si lies 0.56 Å from a 7-fold site of Hf, with 5 O at 1.69 to 1.85 Å. Those two atoms are 3.26 Å apart.", "relaxation_energy_eV": {"HSE06": 0.87, "DD-r²SCAN": 0.93, "HISS": 0.98, "r²SCAN": 0.78}, "phonon_energy_meV": {"HSE06": 47, "DD-r²SCAN": 49, "HISS": 52, "r²SCAN": 45}, "Huang_Rhys_factor": {"HSE06": 16.0, "DD-r²SCAN": 17.0, "HISS": 17.0, "r²SCAN": 15.0}}], "electron_capture": {"reaction": "Nb_Hf–Si_Hf(0) + e⁻ → Nb_Hf–Si_Hf(-1)", "centre": "neutral", "energy_released_eV": {"HSE06": 1.37, "DD-r²SCAN": 1.89, "HISS": 1.72, "r²SCAN": 0.99}, "barrier_rests_on_an_extended_curve_in": "DD-r²SCAN and r²SCAN", "barrier_on_the_curves_eV": {"HSE06": 0.08, "r²SCAN": 0.01}, "Marcus's_barrier_eV": {"HSE06": 0.07, "DD-r²SCAN": 0.24, "HISS": 0.14, "r²SCAN": 0.01}, "emitted_light_eV": {"HSE06": 0.5, "DD-r²SCAN": 0.96, "HISS": 0.75, "r²SCAN": 0.21}, "its_width_at_0_K_eV": {"DD-r²SCAN": 0.55, "HISS": 0.57}, "absorbed_light_that_frees_the_carrier_eV": {"HSE06": 2.27, "DD-r²SCAN": 2.84, "HISS": 2.71, "r²SCAN": 1.81}, "direct_multiphonon_cross_section_at_300_K_cm²": {"HSE06": 4.7e-16, "DD-r²SCAN": 1.1e-17, "HISS": 9.9e-17, "r²SCAN": 1.8e-15}, "its_range_among_the_hybrids_in_decades": 1.6, "in_HSE06": {"coupling_eV_per_u½Å": 0.019, "coupling_taken_at": "Nb_Hf–Si_Hf(-1)", "Sommerfeld_factor_at_300_K": 1.0, "coefficient_at_300_K_cm³_per_s": 4.4e-09, "cross_section_cm²": {"150 K": 5.2e-16, "450 K": 5.1e-16}, "its_activation_energy_near_300_K_eV": 0.0}}, "hole_capture": {"reaction": "Nb_Hf–Si_Hf(-1) + h⁺ → Nb_Hf–Si_Hf(0)", "centre": "attractive", "energy_released_eV": {"HSE06": 4.35, "DD-r²SCAN": 4.69, "HISS": 4.85, "r²SCAN": 3.59}, "barrier_on_the_curves_eV": {"HSE06": "over 2.5", "DD-r²SCAN": "over 2.5", "HISS": "over 2.5"}, "Marcus's_barrier_eV": {"HSE06": "over 2.5", "DD-r²SCAN": "over 2.5", "HISS": "over 2.5", "r²SCAN": 2.42}, "emitted_light_eV": {"HSE06": 3.45, "DD-r²SCAN": 3.74, "HISS": 3.87, "r²SCAN": 2.77}, "its_width_at_0_K_eV": {"HSE06": 0.54, "DD-r²SCAN": 0.55, "HISS": 0.57, "r²SCAN": 0.52}, "absorbed_light_that_frees_the_carrier_eV": {"HSE06": 5.22, "DD-r²SCAN": 5.62, "HISS": 5.83, "r²SCAN": 4.38}, "doubts_on_the_cross_section": "In HSE06 the capture releases over three times its relaxation energy, where one vibration gives far too little, and other routes usually take over. An attractive centre often captures much faster through its hydrogen-like states.", "direct_multiphonon_cross_section_at_300_K_cm²": {"HSE06": "under 1e-24", "DD-r²SCAN": "under 1e-24", "HISS": "under 1e-24", "r²SCAN": "under 1e-24"}, "in_HSE06": {"coupling_eV_per_u½Å": 0.0054, "coupling_taken_at": "Nb_Hf–Si_Hf(0)", "Sommerfeld_factor_at_300_K": 15.0}}, "agreement_between_methods": {"the_level_lies": {"in the gap's upper half": "HSE06, DD-r²SCAN, HISS and r²SCAN"}, "the_lower_barrier_on_the_curves_is": {"the electron's": "HSE06, DD-r²SCAN, HISS and r²SCAN"}, "the_electron's_capture_is": {"inverted": "HSE06, DD-r²SCAN, HISS and r²SCAN"}, "the_hole's_capture_is": {"inverted": "HSE06, DD-r²SCAN, HISS and r²SCAN"}, "range_of_λ_among_the_hybrids_as_percent_of_its_mean": 10}, "atoms_in_HSE06": {"orbital_that_takes_the_carrier": "By Löwdin's projections at x = 0.5 and one k-point, which can make like atoms differ, it has 76% on Nb1 (mostly d), and 1% on the half of the atoms that is furthest from the defect.", "bonds_and_near_distances_that_change_most_Å_from_0_to_-1": ["O7–Nb1 2.036 → 2.150", "Hf2–O9 2.276 → 2.187", "O9–Nb1 2.130 → 2.217", "O6–Nb1 2.016 → 2.100", "Hf1–O7 2.079 → 2.013", "O10–Nb1 2.204 → 2.268"], "columns": "atom | place at x = 0, in Å from the defect's middle | move to x = 1, in Å | moments at x = 0 and 1, in μB | Bader charges likewise", "nearest_atoms": ["Nb1 | 1.42 0.25 -0.81 | -0.05 -0.03 0.02 | 0.75 1.48 | 2.56 2.13", "Si1 | -1.42 -0.25 0.81 | -0.02 0.00 0.00 | 0.01 0.02 | 3.25 3.25", "O1 | -1.97 -0.83 -0.68 | -0.03 0.00 0.01 | 0.00 0.01 | -1.51 -1.51", "O2 | -2.77 0.82 0.96 | -0.04 -0.01 0.01 | 0.00 0.00 | -1.50 -1.50", "O3 | -2.13 -1.48 1.86 | -0.02 0.00 0.01 | 0.00 0.00 | -1.52 -1.52", "O4 | 0.13 -1.20 0.45 | -0.04 -0.03 0.01 | 0.01 0.02 | -1.49 -1.50", "O5 | -0.32 1.17 0.20 | -0.06 0.00 0.04 | 0.02 0.03 | -1.47 -1.50", "O6 | 2.14 0.86 0.97 | 0.06 0.05 0.04 | 0.01 0.03 | -1.32 -1.34", "O7 | 2.65 1.66 -1.61 | 0.02 0.06 -0.01 | 0.03 0.05 | -1.32 -1.34", "O8 | 3.14 -0.85 -0.58 | 0.02 -0.03 0.01 | 0.03 0.03 | -1.33 -1.34", "O9 | 0.83 -1.23 -2.23 | -0.02 -0.07 -0.08 | 0.02 0.05 | -1.39 -1.40", "O10 | 0.34 1.25 -2.45 | -0.05 0.02 -0.03 | 0.01 0.03 | -1.39 -1.41", "O11 | -0.49 1.28 2.84 | 0.01 0.01 0.02 | 0.00 0.00 | -1.37 -1.37", "Hf1 | 4.36 2.80 -1.31 | -0.02 0.00 -0.01 | 0.01 0.01 | 2.77 2.76", "Hf2 | 1.92 -2.78 -3.48 | -0.01 0.01 0.00 | 0.00 0.01 | 2.77 2.77"]}, "curves_in_HSE06": {"columns": "x | Q in u½Å | the cell's energy in eV above its own minimum, of Nb_Hf–Si_Hf(0) | of Nb_Hf–Si_Hf(-1). Brackets mark a point that the curve leaves out, as one charge's electrons are changing their state there or before it, and a dash one that wasn't obtained.", "points": ["-1.96 | -2.91 | 2.598 | –", "-1.45 | -2.15 | 1.405 | –", "-0.96 | -1.43 | 0.607 | (2.089)", "-0.47 | -0.70 | 0.145 | 1.268", "0.00 | 0.00 | 0.000 | 0.591", "0.25 | 0.37 | 0.039 | 0.333", "0.50 | 0.74 | 0.156 | 0.148", "0.75 | 1.11 | 0.347 | 0.037", "1.00 | 1.49 | 0.612 | 0.000", "1.49 | 2.21 | 1.329 | 0.139", "2.01 | 2.99 | 2.390 | 0.597", "2.55 | 3.79 | 3.780 | 1.397", "3.12 | 4.64 | 5.565 | 2.597"]}, "host_crystal": {"primitive_cell_Å": ["5.1136 0.0000 -0.0068", "0.0000 5.1816 0.0000", "-0.8647 0.0000 5.2237"], "supercell_matrix": [[-1, 2, -1], [1, 2, 1], [2, -1, -1]], "nearest_image_Å": 12.4, "means_over_directions_in_r²SCAN": {"optical_permittivity": 4.55, "static_permittivity": 17.6, "mean_longitudinal_optical_phonon_meV": 83}, "masses_of_one_band_and_valley_in_HSE06": {"electron": {"density_of_states": 1.6, "harmonic_mean": 1.3}, "hole": {"density_of_states": 3.1, "harmonic_mean": 2.7}}}, "notes_on_the_results": {"notes_with_values_in_HSE06_unless_they_name_another_method": ["This Nb_Hf–Si_Hf(0) lies 0.07 eV above the lowest that was found at that charge, and so is metastable. The level between the two charges' lowest states is at 4.42 eV from the valence band's edge."]}, "run_times": ["HSE06 relaxation and search for lower electronic states in our DFT code, 4 runs (144 atoms): 41 to 51 s each on one H100.", "HSE06 in our DFT code: both charges' relaxations, the points of both curves, and the searches for lower electronic states (144 atoms): 370 s on one H100.", "HSE06 relaxation of the perfect supercell, and band edges in the primitive cell, in our DFT code (144 atoms): 19 s on one H200.", "HSE06 electron–phonon couplings with the band edges in our DFT code (144 atoms): 222 s on one H100.", "DD-r²SCAN in our DFT code: both charges' relaxations, the points of both curves, and the searches for lower electronic states (144 atoms): 486 s on one H100.", "DD-r²SCAN relaxation of the perfect supercell, and band edges in the primitive cell, in our DFT code (144 atoms): 17 s on one H200.", "HISS in our DFT code: both charges' relaxations, the points of both curves, and the searches for lower electronic states (144 atoms): 469 s on one H100.", "HISS relaxation of the perfect supercell, and band edges in the primitive cell, in our DFT code (144 atoms): 49 s on one H200.", "r²SCAN in our DFT code: both charges' relaxations, the points of both curves, and the searches for lower electronic states (144 atoms): 1,871 s on 32 vCPUs (AMD EPYC 9755).", "r²SCAN relaxation of the perfect supercell, and band edges in the primitive cell, in our DFT code (144 atoms): 20 s on 32 vCPUs (AMD EPYC)."]}